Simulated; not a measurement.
{"material": "amorphous Zn₀.₆Ho₀.₄O₁.₂ on GaN", "family": "amorphous insulators on GaN and silicon carbide", "design": {"channel": "GaN", "host": "Zn", "guest": "Ho", "share": 0.4, "nitrogen": 0}, "what": "one periodic stack of amorphous Zn₀.₆Ho₀.₄O₁.₂ and GaN(0001), with two interfaces", "formula": "Ga120Ho22Zn33H18N120O75", "method": "Quenched from the melt with the learned potential PET-MAD, and partly relaxed in r²SCAN (our DFT code) with the channel's inner planes held. The barriers use this stack's line-up, HSE06 edges for the channel, and dielectric-dependent PBE0 edges for the vibrating glass. The channel is two mirrored halves, whose backs are capped with hydrogen and face each other across a gap.", "check_against_measurements": {"summary": "Barriers for holes were compared with 18 photoemission values from three groups, mostly of simple oxides on GaN. A change of insulator within one group's values was 0.63 eV off, against 1.03 eV for predicting no change, but among the metal oxides alone it was hardly better than predicting no change. Barriers for electrons failed the same check (1.6 eV off, no better than no change), and oxynitrides, the interface's own dipole and the other properties are unchecked.", "properties": {"barrier for holes": {"bar": "missed, with an error in a change of 0.63 eV, where 0.5 was allowed and predicting no change gives 1.03", "least_change_taken_as_resolved": "0.65 eV"}}, "failed": {"barrier for electrons": "an error in a change of 1.63 eV, against a bar of 0.50 and 1.60 for predicting no change"}}, "known_limit": "Against 12 measured cases on GaN and SiC, ten of this method's conduction edges were within about 0.8 eV, as often high as low. MgO's was about 3 eV too low, and that of an oxide of Al and Ti 1.5 eV too high. So a change in the barrier for electrons between insulators was no better than predicting none. Where our DFT code holds a lanthanide's 4f shell in the core, it uses pslibrary's PAW files with an added f projector. That projector was set by agreement with VASP, so a repeat in VASP isn't wholly independent.", "caveats": ["The learned potential treated Ho as Y. DFT has Ho with its 4f shell in the core, so the edges leave out any 4f levels.", "By our own rule, a cell is partly crystallised if its cations' strongest Bragg peak is over half a perfect crystal's. Glassy ones have 0.15 to 0.4 of it, and some lie between.", "The hybrid's gaps of these glasses can miss those of real films by about 2 eV either way. Silica's is 9.9 eV against a measured 8.9 (Afanas'ev and Stesmans, 2000), and MgO's barriers on GaN are 2.3 eV for holes and 0.1 for electrons, against a measured 1.2 and 2.8 (Supardan and colleagues, 2019)."], "against_photoemission": "This very pair wasn't compared. In the check's ZnO on GaN, the barrier for holes is 0.71 eV below one group's measured value. This design may miss by another amount.", "quench_ps": 13.8, "partly_crystallised": false, "strongest_bragg_peak_of_the_cations": 0.22, "barriers_ev": {"electrons": -0.111, "holes": 1.104}, "r2scan_gap_at_one_k_point_ev": 1.808, "largest_force_left_ev_angstrom": 0.12, "structure_from_learned_potential": {"lattice_angstrom": [[9.567, 5.524, 0.0], [-9.567, 5.524, 0.0], [0.0, 0.0, 47.891]], "sites_fractional": [["Ga", 0.9942, 0.4996, 0.5871], ["Ga", 0.1637, 0.8305, 0.5865], ["Ga", 0.0051, 0.0022, 0.5861], ["Ga", 0.1637, 0.3328, 0.5866], ["Ga", 0.332, 0.6669, 0.5861], ["Ga", 0.3364, 0.1651, 0.5874], ["Ga", 0.4956, 0.4946, 0.5848], ["Ga", 0.6625, 0.8303, 0.5864], ["Ga", 0.4996, 0.9976, 0.5844], ["Ga", 0.6647, 0.335, 0.5846], ["Ga", 0.8321, 0.6723, 0.5841], ["Ga", 0.8346, 0.1665, 0.5878], ["N", 0.1641, 0.6641, 0.5729], ["N", 0.3315, 0.9974, 0.5728], ["N", 0.1711, 0.1699, 0.573], ["N", 0.3302, 0.4988, 0.5726], ["N", 0.4985, 0.831, 0.5721], ["N", 0.4969, 0.3299, 0.5717], ["N", 0.6615, 0.6653, 0.572], ["N", 0.8324, 0.9985, 0.5739], ["N", 0.6682, 0.1672, 0.5728], ["N", 0.8317, 0.5029, 0.5723], ["N", 0.0014, 0.8353, 0.5718], ["N", 0.9968, 0.3332, 0.5732], ["Ga", 0.1663, 0.6663, 0.5321], ["Ga", 0.3326, 0.9998, 0.532], ["Ga", 0.1679, 0.1675, 0.5322], ["Ga", 0.3326, 0.4997, 0.5319], ["Ga", 0.4998, 0.8326, 0.5315], ["Ga", 0.4991, 0.3324, 0.5314], ["Ga", 0.6658, 0.6666, 0.5315], ["Ga", 0.8333, 1.0, 0.5325], ["Ga", 0.6676, 0.1668, 0.5319], ["Ga", 0.8337, 0.5004, 0.5316], ["Ga", 0.0008, 0.834, 0.5315], ["Ga", 0.9995, 0.3333, 0.5323], ["N", 0.0, 0.5, 0.5183], ["N", 0.1667, 0.8333, 0.5183], ["N", 0.0, 0.0, 0.5183], ["N", 0.1667, 0.3333, 0.5183], ["N", 0.3333, 0.6667, 0.5183], ["N", 0.3333, 0.1667, 0.5183], ["N", 0.5, 0.5, 0.5183], ["N", 0.6667, 0.8333, 0.5183], ["N", 0.5, 0.0, 0.5183], ["N", 0.6667, 0.3333, 0.5183], ["N", 0.8333, 0.6667, 0.5183], ["N", 0.8333, 0.1667, 0.5183], ["Ga", 0.0, 0.5, 0.4774], ["Ga", 0.1667, 0.8333, 0.4774], ["Ga", 0.0, 0.0, 0.4774], ["Ga", 0.1667, 0.3333, 0.4774], ["Ga", 0.3333, 0.6667, 0.4774], ["Ga", 0.3333, 0.1667, 0.4774], ["Ga", 0.5, 0.5, 0.4774], ["Ga", 0.6667, 0.8333, 0.4774], ["Ga", 0.5, 0.0, 0.4774], ["Ga", 0.6667, 0.3333, 0.4774], ["Ga", 0.8333, 0.6667, 0.4774], ["Ga", 0.8333, 0.1667, 0.4774], ["N", 0.1667, 0.6667, 0.464], ["N", 0.3333, 1.0, 0.464], ["N", 0.1667, 0.1667, 0.464], ["N", 0.3333, 0.5, 0.464], ["N", 0.5, 0.8333, 0.464], ["N", 0.5, 0.3333, 0.464], ["N", 0.6667, 0.6667, 0.464], ["N", 0.8333, 1.0, 0.464], ["N", 0.6667, 0.1667, 0.464], ["N", 0.8333, 0.5, 0.464], ["N", 0.0, 0.8333, 0.464], ["N", 1.0, 0.3333, 0.464], ["Ga", 0.1667, 0.6667, 0.4232], ["Ga", 0.3333, 1.0, 0.4232], ["Ga", 0.1667, 0.1667, 0.4232], ["Ga", 0.3333, 0.5, 0.4232], ["Ga", 0.5, 0.8333, 0.4232], ["Ga", 0.5, 0.3333, 0.4232], ["Ga", 0.6667, 0.6667, 0.4232], ["Ga", 0.8333, 1.0, 0.4232], ["Ga", 0.6667, 0.1667, 0.4232], ["Ga", 0.8333, 0.5, 0.4232], ["Ga", 0.0, 0.8333, 0.4232], ["Ga", 1.0, 0.3333, 0.4232], ["N", 0.0, 0.5, 0.4098], ["N", 0.1667, 0.8333, 0.4098], ["N", 0.0, 0.0, 0.4098], ["N", 0.1667, 0.3333, 0.4098], ["N", 0.3333, 0.6667, 0.4098], ["N", 0.3333, 0.1667, 0.4098], ["N", 0.5, 0.5, 0.4098], ["N", 0.6667, 0.8333, 0.4098], ["N", 0.5, 0.0, 0.4098], ["N", 0.6667, 0.3333, 0.4098], ["N", 0.8333, 0.6667, 0.4098], ["N", 0.8333, 0.1667, 0.4098], ["Ga", 0.0, 0.5, 0.3689], ["Ga", 0.1667, 0.8333, 0.3689], ["Ga", 0.0, 0.0, 0.3689], ["Ga", 0.1667, 0.3333, 0.3689], ["Ga", 0.3333, 0.6667, 0.3689], ["Ga", 0.3333, 0.1667, 0.3689], ["Ga", 0.5, 0.5, 0.3689], ["Ga", 0.6667, 0.8333, 0.3689], ["Ga", 0.5, 0.0, 0.3689], ["Ga", 0.6667, 0.3333, 0.3689], ["Ga", 0.8333, 0.6667, 0.3689], ["Ga", 0.8333, 0.1667, 0.3689], ["N", 0.1667, 0.6667, 0.3556], ["N", 0.3333, 1.0, 0.3556], ["N", 0.1667, 0.1667, 0.3556], ["N", 0.3333, 0.5, 0.3556], ["N", 0.5, 0.8333, 0.3556], ["N", 0.5, 0.3333, 0.3556], ["N", 0.6667, 0.6667, 0.3556], ["N", 0.8333, 1.0, 0.3556], ["N", 0.6667, 0.1667, 0.3556], ["N", 0.8333, 0.5, 0.3556], ["N", 0.0, 0.8333, 0.3556], ["N", 1.0, 0.3333, 0.3556], ["H", 0.3333, 1.0, 0.3343], ["H", 0.1667, 0.1667, 0.3343], ["H", 0.3333, 0.5, 0.3343], ["H", 0.5, 0.8333, 0.3343], ["H", 0.6667, 0.6667, 0.3343], ["H", 0.6667, 0.1667, 0.3343], ["H", 0.8333, 0.5, 0.3343], ["H", 0.0, 0.8333, 0.3343], ["H", 1.0, 0.3333, 0.3343], ["Ga", 0.9992, 0.4998, 0.9985], ["Ga", 0.1727, 0.8326, 0.0008], ["Ga", 0.0051, 0.9995, 0.0025], ["Ga", 0.1699, 0.3325, 0.0005], ["Ga", 0.335, 0.6639, 0.9974], ["Ga", 0.3379, 0.1674, 0.9996], ["Ga", 0.5019, 0.4981, 0.0005], ["Ga", 0.6648, 0.8334, 0.9991], ["Ga", 0.5033, 0.9991, 0.0011], ["Ga", 0.6711, 0.3338, 0.0003], ["Ga", 0.8369, 0.6716, 0.9964], ["Ga", 0.8361, 0.1675, 0.008], ["N", 0.1689, 0.662, 0.0126], ["N", 0.3375, 0.0023, 0.0139], ["N", 0.1717, 0.1672, 0.014], ["N", 0.3355, 0.5, 0.0133], ["N", 0.4986, 0.829, 0.0132], ["N", 0.5032, 0.3321, 0.0136], ["N", 0.6708, 0.6693, 0.0122], ["N", 0.8336, 0.998, 0.0136], ["N", 0.6696, 0.1672, 0.0148], ["N", 0.8362, 0.5054, 0.0123], ["N", 0.0027, 0.8308, 0.0136], ["N", 0.0026, 0.3351, 0.0139], ["Ga", 0.1676, 0.6659, 0.0535], ["Ga", 0.3334, 0.0006, 0.0543], ["Ga", 0.1683, 0.1673, 0.0545], ["Ga", 0.3342, 0.501, 0.0539], ["Ga", 0.4991, 0.8317, 0.0539], ["Ga", 0.5, 0.333, 0.0541], ["Ga", 0.668, 0.6669, 0.0534], ["Ga", 0.8328, 0.9976, 0.0552], ["Ga", 0.6652, 0.1669, 0.0555], ["Ga", 0.8342, 0.5018, 0.0533], ["Ga", 0.9999, 0.8313, 0.0541], ["Ga", 0.0024, 0.336, 0.055], ["N", 0.0, 0.5, 0.0676], ["N", 0.1667, 0.8333, 0.0676], ["N", 0.0, 0.0, 0.0676], ["N", 0.1667, 0.3333, 0.0676], ["N", 0.3333, 0.6667, 0.0676], ["N", 0.3333, 0.1667, 0.0676], ["N", 0.5, 0.5, 0.0676], ["N", 0.6667, 0.8333, 0.0676], ["N", 0.5, 0.0, 0.0676], ["N", 0.6667, 0.3333, 0.0676], ["N", 0.8333, 0.6667, 0.0676], ["N", 0.8333, 0.1667, 0.0676], ["Ga", 0.0, 0.5, 0.1085], ["Ga", 0.1667, 0.8333, 0.1085], ["Ga", 0.0, 0.0, 0.1085], ["Ga", 0.1667, 0.3333, 0.1085], ["Ga", 0.3333, 0.6667, 0.1085], ["Ga", 0.3333, 0.1667, 0.1085], ["Ga", 0.5, 0.5, 0.1085], ["Ga", 0.6667, 0.8333, 0.1085], ["Ga", 0.5, 0.0, 0.1085], ["Ga", 0.6667, 0.3333, 0.1085], ["Ga", 0.8333, 0.6667, 0.1085], ["Ga", 0.8333, 0.1667, 0.1085], ["N", 0.1667, 0.6667, 0.1218], ["N", 0.3333, 1.0, 0.1218], ["N", 0.1667, 0.1667, 0.1218], ["N", 0.3333, 0.5, 0.1218], ["N", 0.5, 0.8333, 0.1218], ["N", 0.5, 0.3333, 0.1218], ["N", 0.6667, 0.6667, 0.1218], ["N", 0.8333, 1.0, 0.1218], ["N", 0.6667, 0.1667, 0.1218], ["N", 0.8333, 0.5, 0.1218], ["N", 0.0, 0.8333, 0.1218], ["N", 1.0, 0.3333, 0.1218], ["Ga", 0.1667, 0.6667, 0.1627], ["Ga", 0.3333, 1.0, 0.1627], ["Ga", 0.1667, 0.1667, 0.1627], ["Ga", 0.3333, 0.5, 0.1627], ["Ga", 0.5, 0.8333, 0.1627], ["Ga", 0.5, 0.3333, 0.1627], ["Ga", 0.6667, 0.6667, 0.1627], ["Ga", 0.8333, 1.0, 0.1627], ["Ga", 0.6667, 0.1667, 0.1627], ["Ga", 0.8333, 0.5, 0.1627], ["Ga", 0.0, 0.8333, 0.1627], ["Ga", 1.0, 0.3333, 0.1627], ["N", 0.0, 0.5, 0.1761], ["N", 0.1667, 0.8333, 0.1761], ["N", 0.0, 0.0, 0.1761], ["N", 0.1667, 0.3333, 0.1761], ["N", 0.3333, 0.6667, 0.1761], ["N", 0.3333, 0.1667, 0.1761], ["N", 0.5, 0.5, 0.1761], ["N", 0.6667, 0.8333, 0.1761], ["N", 0.5, 0.0, 0.1761], ["N", 0.6667, 0.3333, 0.1761], ["N", 0.8333, 0.6667, 0.1761], ["N", 0.8333, 0.1667, 0.1761], ["Ga", 0.0, 0.5, 0.2169], ["Ga", 0.1667, 0.8333, 0.2169], ["Ga", 0.0, 0.0, 0.2169], ["Ga", 0.1667, 0.3333, 0.2169], ["Ga", 0.3333, 0.6667, 0.2169], ["Ga", 0.3333, 0.1667, 0.2169], ["Ga", 0.5, 0.5, 0.2169], ["Ga", 0.6667, 0.8333, 0.2169], ["Ga", 0.5, 0.0, 0.2169], ["Ga", 0.6667, 0.3333, 0.2169], ["Ga", 0.8333, 0.6667, 0.2169], ["Ga", 0.8333, 0.1667, 0.2169], ["N", 0.1667, 0.6667, 0.2303], ["N", 0.3333, 1.0, 0.2303], ["N", 0.1667, 0.1667, 0.2303], ["N", 0.3333, 0.5, 0.2303], ["N", 0.5, 0.8333, 0.2303], ["N", 0.5, 0.3333, 0.2303], ["N", 0.6667, 0.6667, 0.2303], ["N", 0.8333, 1.0, 0.2303], ["N", 0.6667, 0.1667, 0.2303], ["N", 0.8333, 0.5, 0.2303], ["N", 0.0, 0.8333, 0.2303], ["N", 1.0, 0.3333, 0.2303], ["H", 0.3333, 1.0, 0.2516], ["H", 0.1667, 0.1667, 0.2516], ["H", 0.3333, 0.5, 0.2516], ["H", 0.5, 0.8333, 0.2516], ["H", 0.6667, 0.6667, 0.2516], ["H", 0.6667, 0.1667, 0.2516], ["H", 0.8333, 0.5, 0.2516], ["H", 0.0, 0.8333, 0.2516], ["H", 1.0, 0.3333, 0.2516], ["O", 0.4245, 0.8735, 0.7788], ["Zn", 0.9549, 0.2663, 0.6571], ["Ho", 0.0071, 0.491, 0.71], ["O", 0.1511, 0.3355, 0.6254], ["Ho", 0.9768, 0.6769, 0.6499], ["Ho", 0.8185, 0.4174, 0.9278], ["O", 0.0813, 0.6948, 0.6899], ["O", 0.8951, 0.7947, 0.6779], ["O", 0.6657, 0.3805, 0.842], ["Ho", 0.3876, 0.8776, 0.825], ["Zn", 0.8262, 0.5177, 0.8217], ["O", 0.9348, 0.4756, 0.7937], ["O", 0.8527, 0.7046, 0.957], ["O", 0.506, 0.9978, 0.6229], ["O", 0.1356, 0.4681, 0.6776], ["O", 0.8607, 0.2748, 0.6948], ["O", 0.7404, 0.5926, 0.7892], ["Zn", 0.5578, 0.8976, 0.6494], ["O", 0.5064, 0.4912, 0.9624], ["Zn", 0.0406, 0.8248, 0.9438], ["Ho", 0.5149, 0.6485, 0.9356], ["O", 0.3585, 0.2466, 0.8744], ["Zn", 0.3482, 0.6865, 0.7652], ["Ho", 0.3255, 0.966, 0.6515], ["O", 0.6637, 0.8438, 0.96], ["O", 0.198, 0.0121, 0.6802], ["O", 0.416, 0.3488, 0.7393], ["Zn", 0.7787, 0.869, 0.8802], ["Zn", 0.6186, 0.2014, 0.8346], ["O", 0.1413, 0.9629, 0.9158], ["Zn", 0.6654, 0.1816, 0.6367], ["O", 0.3401, 0.7027, 0.7264], ["O", 0.8561, 0.0332, 0.8525], ["O", 0.4284, 0.4357, 0.8286], ["Ho", 0.3357, 0.1973, 0.8252], ["O", 0.6775, 0.6837, 0.8599], ["Zn", 0.2844, 0.1562, 0.7099], ["O", 0.4221, 0.1423, 0.7876], ["O", 0.5185, 0.0066, 0.964], ["O", 0.1944, 0.8363, 0.9631], ["Ho", 0.8484, 0.9187, 0.6511], ["O", 0.8227, 0.1611, 0.6272], ["Zn", 0.2914, 0.9582, 0.7713], ["Zn", 0.0761, 0.8293, 0.8346], ["Ho", 0.1526, 0.4787, 0.9359], ["O", 0.1282, 0.2966, 0.9086], ["O", 0.1205, 0.1793, 0.7945], ["Ho", 0.6204, 0.0825, 0.7692], ["O", 0.4435, 0.0164, 0.9101], ["O", 0.2657, 0.9727, 0.7329], ["O", 0.9659, 0.6333, 0.7434], ["O", 0.541, 0.1413, 0.6705], ["O", 0.7664, 0.8617, 0.7962], ["O", 0.6391, 0.4374, 0.913], ["O", 0.6755, 0.3239, 0.9627], ["Zn", 0.5098, 0.2899, 0.6558], ["Zn", 0.3651, 0.8934, 0.7155], ["O", 0.0053, 0.9996, 0.9646], ["Zn", 0.0345, 0.1125, 0.8324], ["O", 0.841, 0.1341, 0.7653], ["O", 0.6889, 0.3025, 0.7567], ["O", 0.5966, 0.8231, 0.902], ["O", 0.6835, 0.4752, 0.6752], ["Ho", 0.5644, 0.4497, 0.8734], ["Ho", 0.9365, 0.2058, 0.8858], ["O", 0.6451, 0.8156, 0.6259], ["O", 0.5739, 0.0021, 0.7269], ["O", 0.1559, 0.8187, 0.6249], ["Ho", 0.936, 0.1346, 0.7167], ["Zn", 0.3525, 0.9964, 0.946], ["O", 0.9976, 0.1286, 0.6741], ["Zn", 0.2472, 0.4315, 0.8207], ["O", 0.4085, 0.5332, 0.8944], ["Ho", 0.2899, 0.009, 0.8821], ["O", 0.4015, 0.8414, 0.6776], ["Zn", 0.6675, 0.1271, 0.6948], ["O", 0.8833, 0.0046, 0.9103], ["Ho", 0.6216, 0.0084, 0.9261], ["Ho", 0.5744, 0.8069, 0.7116], ["O", 0.6338, 0.0652, 0.8157], ["Ho", 0.2234, 0.3305, 0.7579], ["Zn", 0.1598, 0.5105, 0.6369], ["O", 0.8262, 0.6932, 0.6224], ["Zn", 0.8383, 0.8844, 0.9434], ["Zn", 0.263, 0.3535, 0.8783], ["O", 0.4235, 0.0738, 0.8435], ["O", 0.1549, 0.3202, 0.9629], ["Zn", 0.764, 0.7467, 0.7606], ["O", 0.1402, 0.02, 0.8427], ["O", 0.7087, 0.9638, 0.6807], ["O", 0.66, 0.3421, 0.6231], ["O", 0.4846, 0.6343, 0.6804], ["Ho", 0.0398, 0.8508, 0.7114], ["O", 0.2313, 0.8002, 0.8606], ["O", 0.1318, 0.1612, 0.7291], ["Zn", 0.495, 0.7009, 0.8712], ["O", 0.3452, 0.1727, 0.9597], ["Zn", 0.9352, 0.026, 0.7758], ["O", 0.0611, 0.3741, 0.7415], ["O", 0.612, 0.6618, 0.7352], ["O", 0.9893, 0.4789, 0.9603], ["O", 0.9003, 0.9151, 0.7411], ["Zn", 0.7972, 0.497, 0.7629], ["Zn", 0.9305, 0.3307, 0.7722], ["O", 0.4943, 0.4799, 0.6235], ["O", 0.0255, 0.0174, 0.6238], ["Zn", 0.5238, 0.3402, 0.946], ["Zn", 0.5086, 0.2825, 0.7597], ["O", 0.947, 0.6512, 0.8478], ["O", 0.1742, 0.8225, 0.7999], ["O", 0.5098, 0.7739, 0.8344], ["O", 0.3409, 0.642, 0.9582], ["O", 0.7822, 0.2157, 0.9112], ["O", 0.3732, 0.3046, 0.6808], ["Zn", 0.0711, 0.6286, 0.8727], ["Ho", 0.5394, 0.4914, 0.7023], ["Zn", 0.7136, 0.9528, 0.824], ["Zn", 0.4802, 0.6282, 0.6393], ["Zn", 0.0569, 0.6643, 0.779], ["Ho", 0.1518, 0.1506, 0.9364], ["O", 0.9892, 0.5055, 0.626], ["O", 0.0214, 0.4947, 0.9005], ["Zn", 0.302, 0.6384, 0.6847], ["Zn", 0.6777, 0.5235, 0.6368], ["Ho", 0.6069, 0.6475, 0.8158], ["O", 0.1217, 0.3131, 0.8487], ["Ho", 0.1913, 0.1898, 0.6504], ["O", 0.3458, 0.1548, 0.6263], ["O", 0.3368, 0.6638, 0.6251], ["O", 0.2989, 0.5263, 0.7865]]}, "structure_after_r2scan": {"lattice_angstrom": [[9.567, 5.524, 0.0], [-9.567, 5.524, 0.0], [0.0, 0.0, 47.891]], "sites_fractional": [["Ga", 0.994, 0.5023, 0.5859], ["Ga", 0.166, 0.8341, 0.5863], ["Ga", 0.0008, 0.0007, 0.5856], ["Ga", 0.1643, 0.3337, 0.585], ["Ga", 0.3297, 0.6672, 0.5861], ["Ga", 0.3345, 0.1671, 0.5873], ["Ga", 0.4962, 0.497, 0.5854], ["Ga", 0.6604, 0.8312, 0.5868], ["Ga", 0.4998, 0.0001, 0.5859], ["Ga", 0.6639, 0.337, 0.5856], ["Ga", 0.8315, 0.672, 0.5845], ["Ga", 0.8334, 0.1709, 0.5891], ["N", 0.1641, 0.6671, 0.5725], ["N", 0.3332, 0.0008, 0.5731], ["N", 0.1684, 0.168, 0.5727], ["N", 0.3315, 0.5011, 0.5724], ["N", 0.497, 0.8331, 0.5727], ["N", 0.4962, 0.3316, 0.572], ["N", 0.6624, 0.6676, 0.5723], ["N", 0.8299, 0.0013, 0.5744], ["N", 0.6673, 0.1692, 0.5735], ["N", 0.8298, 0.5033, 0.5722], ["N", 0.001, 0.8351, 0.572], ["N", 0.996, 0.3346, 0.5731], ["Ga", 0.1665, 0.6668, 0.5319], ["Ga", 0.3333, 0.0003, 0.5322], ["Ga", 0.1676, 0.167, 0.532], ["Ga", 0.3332, 0.5003, 0.5318], ["Ga", 0.4996, 0.8331, 0.5319], ["Ga", 0.4992, 0.3327, 0.5317], ["Ga", 0.6659, 0.6669, 0.5317], ["Ga", 0.8326, 0.0006, 0.5327], ["Ga", 0.6674, 0.1671, 0.5324], ["Ga", 0.833, 0.5004, 0.5316], ["Ga", 0.0006, 0.8336, 0.5316], ["Ga", 0.9988, 0.3331, 0.5322], ["N", 0.0, 0.5, 0.5183], ["N", 0.1667, 0.8333, 0.5183], ["N", 0.0, 0.0, 0.5183], ["N", 0.1667, 0.3333, 0.5183], ["N", 0.3333, 0.6667, 0.5183], ["N", 0.3333, 0.1667, 0.5183], ["N", 0.5, 0.5, 0.5183], ["N", 0.6667, 0.8333, 0.5183], ["N", 0.5, 0.0, 0.5183], ["N", 0.6667, 0.3333, 0.5183], ["N", 0.8333, 0.6667, 0.5183], ["N", 0.8333, 0.1667, 0.5183], ["Ga", 0.0, 0.5, 0.4774], ["Ga", 0.1667, 0.8333, 0.4774], ["Ga", 0.0, 0.0, 0.4774], ["Ga", 0.1667, 0.3333, 0.4774], ["Ga", 0.3333, 0.6667, 0.4774], ["Ga", 0.3333, 0.1667, 0.4774], ["Ga", 0.5, 0.5, 0.4774], ["Ga", 0.6667, 0.8333, 0.4774], ["Ga", 0.5, 0.0, 0.4774], ["Ga", 0.6667, 0.3333, 0.4774], ["Ga", 0.8333, 0.6667, 0.4774], ["Ga", 0.8333, 0.1667, 0.4774], ["N", 0.1667, 0.6667, 0.464], ["N", 0.3333, 1.0, 0.464], ["N", 0.1667, 0.1667, 0.464], ["N", 0.3333, 0.5, 0.464], ["N", 0.5, 0.8333, 0.464], ["N", 0.5, 0.3333, 0.464], ["N", 0.6667, 0.6667, 0.464], ["N", 0.8333, 1.0, 0.464], ["N", 0.6667, 0.1667, 0.464], ["N", 0.8333, 0.5, 0.464], ["N", 0.0, 0.8333, 0.464], ["N", 1.0, 0.3333, 0.464], ["Ga", 0.1667, 0.6667, 0.4232], ["Ga", 0.3333, 1.0, 0.4232], ["Ga", 0.1667, 0.1667, 0.4232], ["Ga", 0.3333, 0.5, 0.4232], ["Ga", 0.5, 0.8333, 0.4232], ["Ga", 0.5, 0.3333, 0.4232], ["Ga", 0.6667, 0.6667, 0.4232], ["Ga", 0.8333, 1.0, 0.4232], ["Ga", 0.6667, 0.1667, 0.4232], ["Ga", 0.8333, 0.5, 0.4232], ["Ga", 0.0, 0.8333, 0.4232], ["Ga", 1.0, 0.3333, 0.4232], ["N", 0.0, 0.5, 0.4098], ["N", 0.1667, 0.8333, 0.4098], ["N", 0.0, 0.0, 0.4098], ["N", 0.1667, 0.3333, 0.4098], ["N", 0.3333, 0.6667, 0.4098], ["N", 0.3333, 0.1667, 0.4098], ["N", 0.5, 0.5, 0.4098], ["N", 0.6667, 0.8333, 0.4098], ["N", 0.5, 0.0, 0.4098], ["N", 0.6667, 0.3333, 0.4098], ["N", 0.8333, 0.6667, 0.4098], ["N", 0.8333, 0.1667, 0.4098], ["Ga", 0.0, 0.5, 0.3689], ["Ga", 0.1667, 0.8333, 0.3689], ["Ga", 0.0, 0.0, 0.3689], ["Ga", 0.1667, 0.3333, 0.3689], ["Ga", 0.3333, 0.6667, 0.3689], ["Ga", 0.3333, 0.1667, 0.3689], ["Ga", 0.5, 0.5, 0.3689], ["Ga", 0.6667, 0.8333, 0.3689], ["Ga", 0.5, 0.0, 0.3689], ["Ga", 0.6667, 0.3333, 0.3689], ["Ga", 0.8333, 0.6667, 0.3689], ["Ga", 0.8333, 0.1667, 0.3689], ["N", 0.1667, 0.6667, 0.3556], ["N", 0.3333, 1.0, 0.3556], ["N", 0.1667, 0.1667, 0.3556], ["N", 0.3333, 0.5, 0.3556], ["N", 0.5, 0.8333, 0.3556], ["N", 0.5, 0.3333, 0.3556], ["N", 0.6667, 0.6667, 0.3556], ["N", 0.8333, 1.0, 0.3556], ["N", 0.6667, 0.1667, 0.3556], ["N", 0.8333, 0.5, 0.3556], ["N", 0.0, 0.8333, 0.3556], ["N", 1.0, 0.3333, 0.3556], ["H", 0.3333, 1.0, 0.3343], ["H", 0.1667, 0.1667, 0.3343], ["H", 0.3333, 0.5, 0.3343], ["H", 0.5, 0.8333, 0.3343], ["H", 0.6667, 0.6667, 0.3343], ["H", 0.6667, 0.1667, 0.3343], ["H", 0.8333, 0.5, 0.3343], ["H", 0.0, 0.8333, 0.3343], ["H", 1.0, 0.3333, 0.3343], ["Ga", 0.9973, 0.4969, 0.9978], ["Ga", 0.1718, 0.8323, 0.0005], ["Ga", 0.0034, 0.9996, 0.0016], ["Ga", 0.1702, 0.3322, 0.0], ["Ga", 0.3319, 0.6615, 0.9969], ["Ga", 0.3385, 0.1672, 0.9994], ["Ga", 0.5022, 0.4978, 1.0], ["Ga", 0.6622, 0.831, 0.9985], ["Ga", 0.5038, 0.9987, 0.0006], ["Ga", 0.6708, 0.3334, 1.0], ["Ga", 0.8367, 0.6716, 0.9964], ["Ga", 0.8356, 0.167, 0.0074], ["N", 0.1668, 0.6608, 0.0121], ["N", 0.3378, 0.0016, 0.0135], ["N", 0.1713, 0.1663, 0.0136], ["N", 0.3358, 0.4997, 0.013], ["N", 0.4966, 0.8274, 0.0128], ["N", 0.5031, 0.332, 0.0134], ["N", 0.6703, 0.6688, 0.0121], ["N", 0.8315, 0.9965, 0.0132], ["N", 0.6692, 0.1669, 0.0146], ["N", 0.8361, 0.5048, 0.012], ["N", 0.0027, 0.8318, 0.0132], ["N", 0.0029, 0.3342, 0.0137], ["Ga", 0.1673, 0.6655, 0.0533], ["Ga", 0.3336, 0.0006, 0.0541], ["Ga", 0.1682, 0.1672, 0.0542], ["Ga", 0.3342, 0.501, 0.0537], ["Ga", 0.4988, 0.8314, 0.0536], ["Ga", 0.5, 0.3331, 0.054], ["Ga", 0.6679, 0.6668, 0.0532], ["Ga", 0.8325, 0.9974, 0.0549], ["Ga", 0.6651, 0.1669, 0.0553], ["Ga", 0.8343, 0.5019, 0.0532], ["Ga", 0.9998, 0.8317, 0.0539], ["Ga", 0.0025, 0.3359, 0.0548], ["N", 0.0, 0.5, 0.0676], ["N", 0.1667, 0.8333, 0.0676], ["N", 0.0, 0.0, 0.0676], ["N", 0.1667, 0.3333, 0.0676], ["N", 0.3333, 0.6667, 0.0676], ["N", 0.3333, 0.1667, 0.0676], ["N", 0.5, 0.5, 0.0676], ["N", 0.6667, 0.8333, 0.0676], ["N", 0.5, 0.0, 0.0676], ["N", 0.6667, 0.3333, 0.0676], ["N", 0.8333, 0.6667, 0.0676], ["N", 0.8333, 0.1667, 0.0676], ["Ga", 0.0, 0.5, 0.1085], ["Ga", 0.1667, 0.8333, 0.1085], ["Ga", 0.0, 0.0, 0.1085], ["Ga", 0.1667, 0.3333, 0.1085], ["Ga", 0.3333, 0.6667, 0.1085], ["Ga", 0.3333, 0.1667, 0.1085], ["Ga", 0.5, 0.5, 0.1085], ["Ga", 0.6667, 0.8333, 0.1085], ["Ga", 0.5, 0.0, 0.1085], ["Ga", 0.6667, 0.3333, 0.1085], ["Ga", 0.8333, 0.6667, 0.1085], ["Ga", 0.8333, 0.1667, 0.1085], ["N", 0.1667, 0.6667, 0.1218], ["N", 0.3333, 1.0, 0.1218], ["N", 0.1667, 0.1667, 0.1218], ["N", 0.3333, 0.5, 0.1218], ["N", 0.5, 0.8333, 0.1218], ["N", 0.5, 0.3333, 0.1218], ["N", 0.6667, 0.6667, 0.1218], ["N", 0.8333, 1.0, 0.1218], ["N", 0.6667, 0.1667, 0.1218], ["N", 0.8333, 0.5, 0.1218], ["N", 0.0, 0.8333, 0.1218], ["N", 1.0, 0.3333, 0.1218], ["Ga", 0.1667, 0.6667, 0.1627], ["Ga", 0.3333, 1.0, 0.1627], ["Ga", 0.1667, 0.1667, 0.1627], ["Ga", 0.3333, 0.5, 0.1627], ["Ga", 0.5, 0.8333, 0.1627], ["Ga", 0.5, 0.3333, 0.1627], ["Ga", 0.6667, 0.6667, 0.1627], ["Ga", 0.8333, 1.0, 0.1627], ["Ga", 0.6667, 0.1667, 0.1627], ["Ga", 0.8333, 0.5, 0.1627], ["Ga", 0.0, 0.8333, 0.1627], ["Ga", 1.0, 0.3333, 0.1627], ["N", 0.0, 0.5, 0.1761], ["N", 0.1667, 0.8333, 0.1761], ["N", 0.0, 0.0, 0.1761], ["N", 0.1667, 0.3333, 0.1761], ["N", 0.3333, 0.6667, 0.1761], ["N", 0.3333, 0.1667, 0.1761], ["N", 0.5, 0.5, 0.1761], ["N", 0.6667, 0.8333, 0.1761], ["N", 0.5, 0.0, 0.1761], ["N", 0.6667, 0.3333, 0.1761], ["N", 0.8333, 0.6667, 0.1761], ["N", 0.8333, 0.1667, 0.1761], ["Ga", 0.0, 0.5, 0.2169], ["Ga", 0.1667, 0.8333, 0.2169], ["Ga", 0.0, 0.0, 0.2169], ["Ga", 0.1667, 0.3333, 0.2169], ["Ga", 0.3333, 0.6667, 0.2169], ["Ga", 0.3333, 0.1667, 0.2169], ["Ga", 0.5, 0.5, 0.2169], ["Ga", 0.6667, 0.8333, 0.2169], ["Ga", 0.5, 0.0, 0.2169], ["Ga", 0.6667, 0.3333, 0.2169], ["Ga", 0.8333, 0.6667, 0.2169], ["Ga", 0.8333, 0.1667, 0.2169], ["N", 0.1667, 0.6667, 0.2303], ["N", 0.3333, 1.0, 0.2303], ["N", 0.1667, 0.1667, 0.2303], ["N", 0.3333, 0.5, 0.2303], ["N", 0.5, 0.8333, 0.2303], ["N", 0.5, 0.3333, 0.2303], ["N", 0.6667, 0.6667, 0.2303], ["N", 0.8333, 1.0, 0.2303], ["N", 0.6667, 0.1667, 0.2303], ["N", 0.8333, 0.5, 0.2303], ["N", 0.0, 0.8333, 0.2303], ["N", 1.0, 0.3333, 0.2303], ["H", 0.3333, 1.0, 0.2516], ["H", 0.1667, 0.1667, 0.2516], ["H", 0.3333, 0.5, 0.2516], ["H", 0.5, 0.8333, 0.2516], ["H", 0.6667, 0.6667, 0.2516], ["H", 0.6667, 0.1667, 0.2516], ["H", 0.8333, 0.5, 0.2516], ["H", 0.0, 0.8333, 0.2516], ["H", 1.0, 0.3333, 0.2516], ["O", 0.4065, 0.8518, 0.7783], ["Zn", 0.9379, 0.2648, 0.6615], ["Ho", 0.0068, 0.4851, 0.7137], ["O", 0.1539, 0.3322, 0.6234], ["Ho", 0.9951, 0.6871, 0.6487], ["Ho", 0.8107, 0.3979, 0.9264], ["O", 0.079, 0.6798, 0.6903], ["O", 0.8921, 0.7754, 0.6773], ["O", 0.6203, 0.3493, 0.8395], ["Ho", 0.366, 0.8557, 0.8241], ["Zn", 0.7798, 0.505, 0.8193], ["O", 0.8626, 0.4295, 0.7918], ["O", 0.8522, 0.7062, 0.9573], ["O", 0.5059, 0.0044, 0.6248], ["O", 0.1046, 0.4489, 0.6764], ["O", 0.8428, 0.2662, 0.701], ["O", 0.6901, 0.5599, 0.7866], ["Zn", 0.5614, 0.9061, 0.6508], ["O", 0.5088, 0.4915, 0.9618], ["Zn", 0.0367, 0.8212, 0.9428], ["Ho", 0.501, 0.6414, 0.9354], ["O", 0.3454, 0.225, 0.8755], ["Zn", 0.3218, 0.6589, 0.7638], ["Ho", 0.3283, 0.9832, 0.653], ["O", 0.6536, 0.8338, 0.9592], ["O", 0.1792, 0.9976, 0.6824], ["O", 0.3664, 0.324, 0.7393], ["Zn", 0.7536, 0.8412, 0.8779], ["Zn", 0.6147, 0.182, 0.835], ["O", 0.129, 0.9599, 0.9149], ["Zn", 0.6611, 0.1914, 0.6401], ["O", 0.2948, 0.6873, 0.7257], ["O", 0.8433, 0.0088, 0.8506], ["O", 0.4065, 0.4139, 0.8315], ["Ho", 0.3495, 0.1875, 0.8274], ["O", 0.6477, 0.6609, 0.8574], ["Zn", 0.2217, 0.15, 0.7087], ["O", 0.4038, 0.1115, 0.7874], ["O", 0.5213, 0.0061, 0.9634], ["O", 0.1921, 0.8392, 0.9627], ["Ho", 0.8365, 0.8938, 0.6512], ["O", 0.8204, 0.1767, 0.6287], ["Zn", 0.2593, 0.9167, 0.7721], ["Zn", 0.0609, 0.8088, 0.8317], ["Ho", 0.1435, 0.4687, 0.9346], ["O", 0.1084, 0.2763, 0.9087], ["O", 0.0636, 0.1657, 0.7918], ["Ho", 0.5876, 0.0646, 0.7685], ["O", 0.4295, 0.9963, 0.9095], ["O", 0.2305, 0.954, 0.7355], ["O", 0.9257, 0.6027, 0.7416], ["O", 0.5354, 0.1586, 0.6725], ["O", 0.7284, 0.8356, 0.7933], ["O", 0.6379, 0.4236, 0.911], ["O", 0.6746, 0.3225, 0.9624], ["Zn", 0.485, 0.2976, 0.6553], ["Zn", 0.3369, 0.8893, 0.7154], ["O", 0.9982, 0.0037, 0.9636], ["Zn", 0.0239, 0.0944, 0.8303], ["O", 0.808, 0.118, 0.7601], ["O", 0.6306, 0.2712, 0.7454], ["O", 0.5724, 0.8043, 0.9011], ["O", 0.6339, 0.4652, 0.6771], ["Ho", 0.5491, 0.4381, 0.8731], ["Ho", 0.92, 0.1711, 0.8851], ["O", 0.6378, 0.8133, 0.6262], ["O", 0.5468, 0.993, 0.7258], ["O", 0.1688, 0.834, 0.625], ["Ho", 0.8674, 0.0796, 0.7126], ["Zn", 0.3545, 0.9955, 0.9461], ["O", 0.9708, 0.1104, 0.6727], ["Zn", 0.2311, 0.4134, 0.822], ["O", 0.3923, 0.5112, 0.8954], ["Ho", 0.277, 0.9899, 0.882], ["O", 0.3887, 0.8451, 0.6778], ["Zn", 0.6382, 0.187, 0.7062], ["O", 0.8534, 0.9763, 0.9083], ["Ho", 0.6106, 0.9925, 0.9247], ["Ho", 0.5285, 0.7908, 0.7104], ["O", 0.624, 0.0489, 0.8139], ["Ho", 0.1858, 0.3191, 0.7595], ["Zn", 0.1481, 0.4948, 0.6357], ["O", 0.8307, 0.6914, 0.6232], ["Zn", 0.8314, 0.8754, 0.9429], ["Zn", 0.2461, 0.3306, 0.8787], ["O", 0.4187, 0.0515, 0.8449], ["O", 0.1596, 0.3208, 0.9623], ["Zn", 0.7275, 0.7253, 0.7584], ["O", 0.1397, 0.0082, 0.8363], ["O", 0.6954, 0.9245, 0.6822], ["O", 0.6569, 0.3482, 0.624], ["O", 0.4384, 0.6172, 0.6805], ["Ho", 0.0161, 0.8193, 0.7132], ["O", 0.2037, 0.7853, 0.8588], ["O", 0.0798, 0.177, 0.7275], ["Zn", 0.473, 0.6767, 0.8708], ["O", 0.3467, 0.1718, 0.9593], ["Zn", 0.8969, 0.0046, 0.7731], ["O", 0.0736, 0.4409, 0.7553], ["O", 0.5633, 0.6492, 0.7357], ["O", 0.9825, 0.4651, 0.9598], ["O", 0.8784, 0.8907, 0.7397], ["Zn", 0.747, 0.4609, 0.7601], ["Zn", 0.9028, 0.3006, 0.7741], ["O", 0.499, 0.4871, 0.6239], ["O", 0.01, 0.0032, 0.6234], ["Zn", 0.5265, 0.3416, 0.9451], ["Zn", 0.4445, 0.2321, 0.7562], ["O", 0.9184, 0.6309, 0.8447], ["O", 0.1445, 0.7675, 0.7979], ["O", 0.4825, 0.7548, 0.8346], ["O", 0.3291, 0.6339, 0.9576], ["O", 0.7719, 0.1977, 0.9093], ["O", 0.3305, 0.2931, 0.6801], ["Zn", 0.0396, 0.6128, 0.8712], ["Ho", 0.4867, 0.4742, 0.7032], ["Zn", 0.6941, 0.9291, 0.8233], ["Zn", 0.4675, 0.6241, 0.6402], ["Zn", 0.0231, 0.6043, 0.7766], ["Ho", 0.1565, 0.1498, 0.9371], ["O", 0.9916, 0.5157, 0.6245], ["O", 0.0122, 0.4957, 0.9011], ["Zn", 0.2621, 0.6417, 0.6815], ["Zn", 0.6818, 0.5293, 0.6397], ["Ho", 0.5532, 0.6191, 0.8112], ["O", 0.1032, 0.2907, 0.849], ["Ho", 0.164, 0.178, 0.6487], ["O", 0.3359, 0.1589, 0.6267], ["O", 0.3242, 0.6567, 0.625], ["O", 0.324, 0.525, 0.7898]]}, "definitions": "The barrier for holes is the channel's valence edge less the insulator's, and that for electrons is the insulator's conduction edge less the channel's. By our own rule, the glass's valence edge passes over one filled level for every 20 anions, which in oxides usually puts it 0.2 to 0.7 eV under the highest, and with nitrogen can put it further. Its conduction edge passes over up to as many empty levels that are spread over fewer than ten atoms.", "run_times": ["r²SCAN and HSE06 on the channel's crystal in our DFT code (4 atoms): 11 s on 16 vCPUs (Intel Xeon).", "melt, quench and vibrations of the glass with PET-MAD, 6 runs (121 atoms): 2,553 to 4,402 s each on 4 vCPUs (AMD EPYC).", "r²SCAN relaxation of the glass in our DFT code, 6 runs (121 atoms): 184 to 1,174 s each on 16 vCPUs (AMD EPYC, Intel Xeon).", "levels of the glass in our DFT code, once with HSE06 and twice with dielectric-dependent PBE0, 6 runs (121 atoms): 358 to 782 s each on 16 vCPUs (AMD EPYC, Intel Xeon).", "melt and quench of the insulator on the channel with PET-MAD, 10 runs (298 atoms): 1,143 to 1,943 s each on 16 vCPUs (AMD EPYC).", "r²SCAN relaxation of the stack in our DFT code, 10 runs (388 atoms): 489 to 1,181 s each on 16 vCPUs (AMD EPYC, Intel Xeon)."]}